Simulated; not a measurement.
{"formula": "YAgZn17", "space_group": "R3m", "property": "relaxed structure and formation energy", "method": {"name": "r²SCAN", "program": "dft", "known_error": "On alloys and other crystals with few anions or none in our tests, it missed measured formation enthalpies by 0.05 eV per atom and volumes by 1.5% on average. Its competing phases and elements may have used any of our builds. Put on one zero, their energies agreed within 0.13 meV per atom in nine of ten, but about one magnetic run in fifty ended in another state."}, "notes": ["A learned potential took the relaxation's first steps, and DFT finished it. No distortion of lower symmetry was looked for, except any that an order of spins or orbitals brings, so the crystal may be unstable against one.", "The hull is built from a list of measured and predicted phases of these elements, in the same method. Most of those were relaxed by a learned potential and then loosely by DFT, which in a few left the potential's cell as it was.", "In our tests the cohesive energies of 22 transition metals missed by 0.4 eV per atom on average, and a compound carries its elements' errors in proportion.", "The states at the Fermi level are averaged over about 0.1 eV.", "A label such as Zn1 counts that element's sites, in the structure's order.", "The formation energy is relative to hcp Y (ferromagnetic in r²SCAN, unlike the real metal; the moments lower that metal by about 40 meV per Y atom), fcc Ag and hcp Zn.", "Our list of phases has no other structure of this formula, so none was compared."], "values": {"formation_energy_eV_per_atom": -0.122, "energy_above_hull_meV_per_atom": 34, "cohesive_energy_eV_per_atom": 1.81, "band_gap_eV": 0.0, "states_at_fermi_level_per_eV_per_atom": 0.25, "unenhanced_sommerfeld_coefficient_mJ_per_K2_per_mol_of_atoms": 0.59, "density_g_per_cm3": 7.42, "volume_Å3_per_atom": 15.41, "magnetic_order": "none", "dimensions_of_bonding": 3, "is_polar": true, "nearest_neighbours_Å": {"Zn–Zn": 2.53, "Ag–Zn": 2.72, "Y–Zn": 3.11}, "neighbours": {"Y": "19 Zn at 3.11 to 3.41 Å and 1 Ag at 3.32 Å", "Ag": "12 Zn (3 at 2.72, 3 at 2.85 and 6 at 3.16 Å) and 1 Y at 3.32 Å", "Zn1": "13 Zn at 2.60 to 3.03 Å", "Zn2": "13 Zn at 2.60 to 2.99 Å and 1 Y at 3.11 Å", "Zn3": "9 Zn at 2.54 to 2.76 Å, 1 Ag at 2.85 Å and 1 Y at 3.21 Å", "Zn4": "9 Zn at 2.53 to 2.76 Å, 1 Ag at 2.72 Å and 2 Y at 3.30 and 3.41 Å [icosahedron]", "Zn5": "10 Zn at 2.53 to 2.70 Å and 1 Y at 3.28 Å", "Zn6": "10 Zn at 2.57 to 3.03 Å, 1 Y at 3.11 Å and 1 Ag at 3.16 Å"}, "lowest_mixture_of_other_formulas": [{"formula": "YZn12", "space_group": "I4/mmm", "share_of_atoms": 0.684, "formation_energy_eV_per_atom": -0.214, "structure_is_from": "the Materials Project"}, {"formula": "AgZn5", "space_group": "P-62m", "share_of_atoms": 0.316, "formation_energy_eV_per_atom": -0.032, "structure_is_from": "OQMD"}], "energy_above_that_mixture_meV_per_atom": 34}, "structure": {"cell": {"a": 8.795, "c": 13.113}, "sites": [["Y", "3a", 0, 0, 0.0002], ["Ag", "3a", 0, 0, 0.2536], ["Zn", "3a", 0, 0, 0.565], ["Zn", "3a", 0, 0, 0.763], ["Zn", "9b", 0.1655, 0.8345, 0.1523], ["Zn", "9b", 0.168, 0.832, 0.8416], ["Zn", "9b", 0.1695, 0.8305, 0.5047], ["Zn", "18c", 0.03, 0.3528, 0.3333]], "relaxed_in": "r²SCAN", "before_relaxation": {"source": "a calculated one from the Alexandria database", "space_group": "R3m", "cell": {"a": 8.919, "c": 13.351}, "sites": [["Y", "3a", 0, 0, 0], ["Ag", "3a", 0, 0, 0.2532], ["Zn", "3a", 0, 0, 0.5638], ["Zn", "3a", 0, 0, 0.7625], ["Zn", "9b", 0.1648, 0.8352, 0.1526], ["Zn", "9b", 0.1679, 0.8321, 0.8413], ["Zn", "9b", 0.1696, 0.8304, 0.5062], ["Zn", "18c", 0.0277, 0.3493, 0.3339]]}}, "notes_on_the_results": {"notes": ["No lower state came from starting with parallel spins."]}, "run_times": {"relaxation_and_ground_state": ["The learned potential PET-MAD, first guess at the structure, which DFT may not use (19 atoms): 9 s on 4 vCPUs (AMD EPYC).", "r²SCAN single point, 2 runs (19 atoms): 25 s (32 k-points, spin-polarised) and 39 s (112 k-points, light settings) on 4 vCPUs (Intel Xeon).", "r²SCAN single point, 3 runs (19 atoms): from 10 s (400 k-points) to 23 s (112 k-points, spin-polarised, light settings) on 16 vCPUs, summing to 56 s.", "r²SCAN relaxation (19 atoms, 175 k-points, 4 steps): 33 s on 16 vCPUs (Intel Xeon).", "r²SCAN single point with band energies (19 atoms, 175 k-points, bands at 98 k-points): 16 s on 16 vCPUs (AMD EPYC).", "Together these used 33 vCPU-minutes."]}}